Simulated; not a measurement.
{"material": "amorphous Nb₆₅La₁₈Bi₁₂Si₅ oxide", "family": "optical oxide films and glasses", "design": {"base": "Nb", "second": "Si", "second_percent": 5, "third": "La", "third_percent": 18, "fourth": "Bi", "fourth_percent": 12}, "nominal_atomic_percent": {"Bi": 3.78, "La": 5.67, "Nb": 20.47, "O": 68.5, "Si": 1.57}, "method": "One cell of this glass, which learned potentials quenched from the melt and DFT then relaxed. One cell's values scatter about the glass's. Springs kept the hot anions from pairing. So fast a quench leaves more disorder than a real glass has, and the composition may really crystallise or unmix. VASP then calculated the cells in r²SCAN+rVV10 at one k-point, without spin. A cell counts as relaxed if no force is over 0.15 eV/Å. A learned potential proposes how the ions follow a strain or a field, and directions in which it slides are pinned. That can leave one cell's modulus a fifth too high. The moduli are Voigt's averages, an upper bound. Neighbours are counted within 1.32 times the cation's usual distance to its three nearest anions, and their means are over the cations. The mean bond length averages each kind of bond's median. The formation energy is from the elements' crystals and molecules, whose runs had their own cutoff and k-meshes, with no correction. The electrons' responses are plain r²SCAN's. The spectrum is of independent electrons on a finer mesh, with the empty bands raised by HSE06's shift. Tauc's line is fitted where α is 30,000 to 200,000 per cm, and no gap is given where it ends well below the cells' lowest transitions. The index is at 633 nm, from ε∞ in a finite field, with that spectrum's dispersion.", "check_against_measurements": {"summary": "Against measurements on dense films and bulk glasses of oxides and oxynitrides, this method's mean error, and its root-mean-square error in a change, were: density 1% low and 5% (45 cases); Young's modulus 18% low and 21% (29 cases); index 1% high and 3% (34 cases); dielectric constant κ 3% low and 37% (76 cases); Tauc gap 13% low and 23% (31 cases, and 1 with no value). Over amorphous materials of all sorts, they were 1% high and 2% for 50 bond lengths, and 1% high and 13% for 53 coordination numbers. No formation energy or thermal conductivity was compared.", "properties": {"density": {"bar": "met", "least_change_taken_as_resolved": "12%"}, "Young's modulus": {"bar": "missed, with an error in a change of 21% (23% among films), against a bar of 11% and 64% for predicting no change", "least_change_taken_as_resolved": "26%"}, "refractive index": {"bar": "missed, with an error in a change of 4.1% among films, against a bar of 3.5% and 19% for predicting no change", "least_change_taken_as_resolved": "7%"}, "dielectric constant κ": {"bar": "missed, with an error in a change of 37% (45% among films), against a bar of 15% and 90% for predicting no change", "least_change_taken_as_resolved": "57%"}, "Tauc gap": {"bar": "missed, with an error in a change of 23%, against a bar of 9% and 39% for predicting no change", "least_change_taken_as_resolved": "26%"}, "mean bond length": {"bar": "missed, with an error in a change of 2.7% among films, against a bar of 2% and 22% for predicting no change", "least_change_taken_as_resolved": "4%"}, "mean coordination number": {"bar": "missed, with an error in a change of 13% (15% among films), against a bar of 10% and 69% for predicting no change", "least_change_taken_as_resolved": "17%"}}}, "atoms_in_the_cell": {"Bi": 4, "La": 6, "Nb": 20, "O": 67, "Si": 1}, "density_g_per_cm3": 5.413, "youngs_modulus_gpa": 57.734, "mean_coordination": 6.097, "mean_bond_length_angstrom": 2.149, "formation_energy_ev_per_atom": -2.904, "static_dielectric_constant": 24.462, "refractive_index": 2.183, "tauc_gap_ev": 3.994, "bulk_modulus_gpa": 34.704, "shear_modulus_gpa": 23.609, "electronic_dielectric_constant": 4.532, "hse06_gap_between_levels_at_gamma_ev": 3.797, "failures": [], "structure_from_the_learned_potential": {"cubic_cell_side_angstrom": 11.277, "positions_angstrom": {"Bi": [[0.033, 4.703, 5.139], [9.325, 9.725, 2.221], [5.339, 8.55, 9.414], [4.268, 2.972, 4.174]], "La": [[10.673, 0.188, 6.05], [3.415, 10.077, 4.505], [7.803, 3.569, 6.02], [1.218, 6.78, 8.685], [7.688, 9.148, 5.994], [4.148, 5.563, 1.545]], "Nb": [[2.275, 3.638, 9.992], [4.836, 6.36, 5.022], [6.251, 8.242, 1.89], [0.981, 2.368, 1.989], [8.268, 0.478, 8.79], [9.348, 7.074, 0.007], [10.778, 3.13, 8.287], [7.671, 6.186, 3.893], [4.929, 4.914, 8.511], [10.143, 9.403, 9.457], [2.352, 2.109, 6.987], [5.036, 1.753, 10.156], [0.469, 6.065, 1.71], [7.694, 3.906, 10.05], [5.388, 0.462, 6.641], [0.513, 7.969, 5.167], [1.241, 0.723, 10.626], [5.735, 0.124, 2.197], [9.003, 1.389, 3.364], [2.401, 9.841, 8.002]], "O": [[6.857, 4.241, 8.261], [0.008, 6.264, 11.121], [3.233, 1.947, 10.693], [4.963, 9.592, 2.57], [5.518, 0.727, 0.376], [1.274, 2.038, 8.914], [0.676, 6.248, 6.418], [0.643, 9.064, 9.024], [0.427, 2.443, 6.612], [3.791, 5.18, 3.944], [5.535, 3.522, 2.231], [7.196, 1.802, 9.595], [5.931, 2.155, 6.108], [9.413, 0.542, 1.733], [5.785, 10.591, 5.256], [9.103, 10.852, 4.211], [9.986, 4.269, 7.087], [6.441, 4.79, 4.586], [8.225, 3.164, 3.094], [8.326, 10.4, 9.99], [9.695, 7.575, 9.313], [7.532, 3.281, 0.563], [5.547, 6.918, 3.124], [6.68, 7.058, 5.435], [3.616, 1.107, 5.885], [9.74, 1.435, 8.028], [2.131, 6.774, 1.741], [5.539, 6.424, 9.273], [1.577, 0.131, 7.025], [10.123, 8.542, 5.512], [2.524, 4.419, 0.325], [0.7, 4.445, 9.078], [7.255, 0.088, 7.287], [5.116, 7.544, 0.626], [3.788, 7.821, 5.113], [2.444, 10.856, 9.684], [9.423, 3.348, 9.652], [9.94, 6.876, 1.843], [10.084, 8.932, 0.103], [6.465, 8.669, 7.735], [3.133, 5.297, 9.254], [8.261, 5.585, 10.507], [9.141, 5.461, 4.754], [5.003, 0.673, 8.676], [0.411, 6.53, 3.829], [11.058, 1.833, 3.317], [5.39, 3.67, 10.209], [1.372, 0.545, 1.23], [3.243, 8.244, 8.812], [7.835, 8.041, 3.348], [3.55, 3.026, 8.308], [2.542, 2.766, 2.794], [7.212, 10.033, 1.717], [2.526, 3.423, 5.72], [4.645, 5.405, 6.737], [4.268, 0.714, 3.15], [9.223, 1.902, 5.254], [1.55, 8.662, 6.711], [7.009, 1.004, 3.152], [0.293, 4.257, 2.142], [10.938, 11.244, 10.173], [3.978, 10.197, 7.086], [7.45, 5.394, 2.132], [9.545, 10.151, 7.757], [7.725, 7.797, 0.6], [0.765, 2.611, 11.256], [1.177, 9.404, 4.175]], "Si": [[7.128, 3.785, 2.054]]}}, "structure_relaxed_by_dft": {"cubic_cell_side_angstrom": 11.239, "positions_angstrom": {"Bi": [[0.081, 4.623, 5.135], [9.303, 9.66, 2.216], [5.364, 8.564, 9.441], [4.285, 2.94, 4.146]], "La": [[10.682, 0.202, 5.972], [3.382, 10.046, 4.452], [7.805, 3.578, 6.018], [1.205, 6.766, 8.676], [7.688, 9.093, 5.983], [4.134, 5.564, 1.531]], "Nb": [[2.25, 3.652, 9.998], [4.804, 6.35, 4.999], [6.237, 8.22, 1.878], [0.962, 2.357, 2.008], [8.269, 0.46, 8.765], [9.328, 7.037, 11.223], [10.752, 3.096, 8.265], [7.66, 6.147, 3.866], [4.926, 4.91, 8.492], [10.14, 9.381, 9.44], [2.378, 2.109, 6.98], [4.992, 1.749, 10.08], [0.473, 6.034, 1.713], [7.672, 3.855, 10.021], [5.387, 0.431, 6.593], [0.497, 7.918, 5.169], [1.221, 0.733, 10.598], [5.699, 0.126, 2.161], [8.938, 1.371, 3.353], [2.408, 9.809, 7.981]], "O": [[6.842, 4.226, 8.236], [0.0, 6.234, 11.079], [3.194, 1.965, 10.676], [4.914, 9.563, 2.516], [5.462, 0.712, 0.335], [1.275, 2.051, 8.867], [0.713, 6.216, 6.396], [0.695, 9.047, 9.1], [0.449, 2.447, 6.577], [3.787, 5.155, 3.92], [5.494, 3.505, 2.208], [7.144, 1.777, 9.541], [5.968, 2.118, 6.069], [9.403, 0.556, 1.731], [5.787, 10.535, 5.193], [9.023, 10.818, 4.215], [9.988, 4.266, 7.064], [6.428, 4.775, 4.541], [8.193, 3.173, 3.085], [8.282, 10.317, 9.943], [9.69, 7.543, 9.263], [7.506, 3.236, 0.564], [5.51, 6.923, 3.118], [6.652, 7.03, 5.405], [3.628, 1.123, 5.849], [9.683, 1.456, 7.918], [2.119, 6.794, 1.713], [5.523, 6.417, 9.257], [1.599, 0.156, 6.99], [10.046, 8.42, 5.498], [2.447, 4.409, 0.394], [0.683, 4.445, 9.083], [7.227, 0.046, 7.293], [5.113, 7.522, 0.595], [3.696, 7.775, 5.075], [2.452, 10.875, 9.628], [9.397, 3.269, 9.64], [9.911, 6.847, 1.836], [10.068, 8.909, 0.113], [6.453, 8.626, 7.721], [3.117, 5.293, 9.271], [8.229, 5.549, 10.475], [9.12, 5.425, 4.728], [4.958, 0.644, 8.614], [0.443, 6.519, 3.801], [11.05, 1.762, 3.347], [5.382, 3.665, 10.192], [1.363, 0.528, 1.225], [3.279, 8.263, 8.814], [7.813, 8.016, 3.324], [3.592, 3.025, 8.319], [2.526, 2.743, 2.805], [7.182, 10.015, 1.714], [2.516, 3.449, 5.736], [4.639, 5.381, 6.711], [4.23, 0.709, 3.12], [9.239, 1.947, 5.211], [1.467, 8.636, 6.768], [6.955, 1.033, 3.124], [0.251, 4.224, 2.171], [10.849, 0.03, 10.097], [3.956, 10.138, 6.986], [7.382, 5.39, 2.082], [9.57, 10.136, 7.732], [7.72, 7.801, 0.591], [0.719, 2.595, 11.215], [1.09, 9.464, 4.27]], "Si": [[7.089, 3.773, 2.042]]}}, "run_times": ["melt and quench on the learned potential PET-MAD-S 1.6 (with VASP's single points, to correct its pressure), 6 runs (98 to 102 atoms): 5,973 to 7,941 s each on 4 vCPUs (AMD EPYC).", "r²SCAN+rVV10 relaxation in VASP, 6 runs (98 to 102 atoms): 466 to 3,952 s each on 16 vCPUs (AMD EPYC, Intel Xeon).", "r²SCAN response to a field in VASP, 4 runs (98 to 102 atoms): 1,937 to 4,848 s each on 16 vCPUs (AMD EPYC, Intel Xeon).", "r²SCAN response to a field in VASP (again, by damped steps, as the Born charges had missed their sum rule), 3 runs (98 to 102 atoms): 4,128 to 6,035 s each on 16 vCPUs (AMD EPYC).", "r²SCAN+rVV10 force constants in VASP, 4 runs (98 to 102 atoms): 423 to 1,045 s each on 16 vCPUs (AMD EPYC).", "r²SCAN+rVV10 elastic constants in VASP, 6 runs (98 to 102 atoms): 1,065 to 1,895 s each on 16 vCPUs (AMD EPYC, Intel Xeon).", "HSE06 levels in VASP, 4 runs (98 to 102 atoms): 321 to 432 s each on 16 vCPUs (AMD EPYC, Intel Xeon).", "r²SCAN optical spectrum in VASP, 4 runs (98 to 102 atoms): 701 to 1,316 s each on 16 vCPUs (AMD EPYC, Intel Xeon)."]}